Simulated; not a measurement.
{"formula": "CuAsTe", "space_group": "C2/m", "property": "band gap", "method": {"name": "HSE06, without phonons or spin–orbit coupling, but for the values that name the coupling", "program": "dft", "known_error": "In our tests HSE06 closed several narrow gaps, of up to 0.3 eV, and an optical one of 0.75 eV. A zero can also be false where the real crystal has a lower symmetry."}, "notes": ["The calculation keeps the crystal's symmetry, so it could miss a gap that needs orbitals or charges to order, or atoms to pair."], "caution": "The crystal's structure or ground state is in some doubt; see the notes after the results.", "values": {"band_gap_eV": 0.0, "band_gap_with_spin_orbit_eV": 0.0}, "structure": {"cell": {"a": 6.012, "b": 12.913, "c": 3.99, "beta": 109.35}, "sites": [["Cu", "4g", 0, 0.1562, 0], ["As", "4i", 0.1392, 0, 0.8136], ["Te", "4h", 0, 0.2802, 0.5]], "relaxed_in": "r²SCAN", "starting_structure": "a calculated one from the Alexandria database"}, "ground_state": {"method": "r²SCAN", "program": "dft", "energy_above_hull_meV_per_atom": 103, "band_gap_eV": 0.0, "band_gap_with_spin_orbit_eV": 0.0, "magnetic_order": "none"}, "notes_on_the_results": {"notes": ["When HSE06 is made self-consistent with spin–orbit coupling, there is still no gap.", "The remaining notes are on the crystal's structure and ground state.", "The crystal lies 103 meV per atom above another structure of this formula, one from the Materials Project in space group Pnma."]}, "run_times": {"this_property": ["HSE06 single point with band energies (6 atoms, 135 k-points, bands at 9 k-points): 25 s on 16 vCPUs (AMD EPYC).", "HSE06 single point (6 atoms, 135 k-points): 21 s on 16 vCPUs (AMD EPYC).", "r²SCAN+SOC single point with band energies (6 atoms, 189 k-points, with a search for the band edges over many further k-points): 21 s on 16 vCPUs (AMD EPYC).", "HSE06+SOC single point with band energies (6 atoms, 135 k-points, bands at 4 k-points): 3.4 min on 16 vCPUs (AMD EPYC).", "Together these used 72 vCPU-minutes."]}}